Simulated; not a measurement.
{"formula": "Y4CTe2", "space_group": "C2/m", "property": "Bader charges", "method": {"name": "r²SCAN+rVV10, with Bader's analysis of the density", "program": "our DFT code", "known_error": "In our tests on over 100 crystals, our DFT code's and VASP's mean charges of an element differed by 0.01 e in the median, and by about 0.3 e at most, in perchlorates, where our DFT code's match a calculation with all the electrons."}, "notes": ["A Bader charge is not an oxidation state: in a salt it's usually smaller, and in an alloy it also counts how the atoms share the space.", "Our own script averages the atoms' charges, and gives any maximum of the density on a bond between two like atoms of a non-metal or metalloid to those atoms.", "Electrons between the atoms, as in an electride, count as an atom's unless the density has a maximum there.", "The values leave out spin–orbit coupling."], "caution": "The crystal's structure or ground state is in some doubt; see the notes after the results.", "structure": {"cell": {"a": 12.205, "b": 3.89, "c": 8.204, "beta": 117.03}, "sites": [["Y", "4i", 0.0656, 0, 0.3306], ["Y", "4i", 0.3599, 0, 0.948], ["C", "2a", 0, 0, 0], ["Te", "4i", 0.3429, 0, 0.3171]], "relaxed_in": "r²SCAN+rVV10", "starting_structure": "a calculated one from the Alexandria database"}, "values": {"mean_charges_e": {"Y": 1.4, "C": -2.4, "Te": -1.61}, "mean_basin_volumes_Å3": {"Y": 18.7, "C": 20.4, "Te": 39.2}}, "ground_state": {"method": "r²SCAN+rVV10", "program": "our DFT code", "energy_above_hull_meV_per_atom": 27, "magnetic_order": "ferromagnetic", "kind_of_order_is_decided_in_this_method": false}, "notes_on_the_results": {"notes": ["The remaining notes are on the crystal's structure and ground state.", "The magnetic order is undecided, since the lowest states are too close to rank with confidence. DFT often gives a metal weak moments that the real one lacks, so this one's may not be real."]}, "run_times": {"this_property": ["Our DFT code, r²SCAN+rVV10 single point with Bader charges (7 atoms, 525 k-points, spin-polarised): 52 s on 16 vCPUs (AMD EPYC)."]}}